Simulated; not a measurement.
{"formula": "SrPd9Ga2", "space_group": "I4_1/amd", "property": "optical response and colour of a metal", "method": {"name": "r²SCAN", "program": "dft", "known_error": "In our tests on 21 metals, its reflectance near 633 nm missed the measured one by 4 percentage points in the median, but by 19 to 28 in copper, TiN and AuAl₂, and in an earlier test by 38 in VN."}, "notes": ["The spectrum is that of independent particles, without local fields or spin–orbit coupling. The free electrons' damping isn't calculated, but taken as 0.1 eV. The transitions between bands are smeared by 0.1 eV, and their lifetimes, which would smooth peaks and dips, are left out.", "A reflectance is a flat surface's at normal incidence, and the colour is that of its mirror reflection in daylight. They and ε are means over polarisations. The film is free-standing and has that mean ε, and the sunlight is AM1.5G. The sphere is far smaller than the wavelength, and a value for a range is a mean over photon energy.", "The lowest plasmon is taken as the first energy at which ε₁ rises through zero with an ε₂ under 2, or under 5 if that zero is sharp."], "values": {"unscreened_plasma_energy_of_free_electrons_eV": 3.97, "least_unscreened_plasma_energy_over_polarisations_eV": 3.6, "polarisation_of_plasmon_and_onset": "across c", "lowest_plasmon_eV": null, "interband_onset_eV": null, "reflectance_percent": {"450 nm": 52, "550 nm": 55, "633 nm": 56, "650 nm": 56}, "permittivity_at_633_nm": {"ε1": -2.4, "ε2": 20}, "interband_ε2": {"0.5 eV": 68, "0.75 eV": 35, "1 eV": 24, "1.25 eV": 22, "1.5 eV": 20, "2 eV": 20, "3 eV": 14, "5 eV": 4.5}, "plasmonic_quality_−ε1/ε2_at_633_nm": 0.12, "colour_CIELAB": {"L*": 79, "a*": 0, "b*": 3, "C*": 3}, "sunlight_absorbed_by_an_opaque_piece_percent": 40, "daylight_through_a_10_nm_film_percent": 25, "width_of_hyperbolic_range_eV": 0.0, "absorption_of_a_small_sphere_in_water_um2_per_um3": {"400 to 700 nm": 17, "700 to 1350 nm": 6.4}, "mean_interband_ε2_from_800_to_2500_nm": 30}, "structure": {"origin_choice": 2, "cell": {"a": 10.834, "c": 6.818}, "sites": [["Sr", "4a", 0, 0.75, 0.125], ["Pd", "4b", 0, 0.25, 0.375], ["Pd", "32i", 0.1236, 0.0516, 0.1843], ["Ga", "8d", 0, 0, 0.5]], "relaxed_in": "r²SCAN", "starting_structure": "a guess, made by putting other elements into another crystal's structure, and relaxing or resizing it with learned potentials"}, "ground_state": {"method": "r²SCAN", "program": "dft", "energy_above_hull_meV_per_atom": 0, "magnetic_order": "none"}, "notes_on_the_results": {"notes": ["The free electrons' plasma energy is 3.97 eV (4.1 across c and 3.6 along c). The plasmon is given for light polarised across c, where the crystal conducts best. That polarisation's ε₁ first rises through zero at 6.85 eV, but with an ε₂ of 2.3 that is too damped to count as a plasmon. With such a loss a zero counts only if its width is under a fifth of its energy, and this one's width is 3.42 eV. That polarisation has no plasmon up to 24 eV.", "For light polarised across c, the ε₂ of the transitions between bands is already over 1 at 0.3 eV, the lowest energy that is looked at, so no onset is given.", "At 633 nm, depending on the polarisation, it reflects 55% across c and 58% along c, a contrast of 3 points.", "The absorption of a small sphere of it in water has no strong, clear peak between 0.5 and 5 eV, but rises to 109 μm² per μm³ by 5 eV. The sphere's plasmon needs ε₁ near −3.5 and a small ε₂.", "From 6.48 eV to 6.85 eV, ε₁ is negative for one polarisation and positive for another. But to count as hyperbolic it has to be larger in size than ε₂ in both, and no such range is 0.05 eV wide. Within that stretch it comes nearest at 6.64 eV, where ε is −0.17 + 2.5i across c and 0.15 + 2.2i along c."]}, "run_times": {"this_property": ["r²SCAN single point with independent-particle optics (24 atoms, 160 k-points, 80-point k-mesh for the optics, 420 bands, k·p interpolation between the k-points): 2.5 min on 16 vCPUs (Intel Xeon)."]}}